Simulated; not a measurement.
{"formula": "KNiFe2Cl8", "space_group": "C2/m", "property": "magnetic ground state among collinear orders", "method": {"name": "r²SCAN+U+rVV10 (U = 2.4 eV on Ni and 2.5 eV on Fe)", "program": "dft", "known_error": "On oxides and halides with a U in our tests, it told rightly whether a magnet has a net moment or is an antiferromagnet in 158 of 184, missed measured ordered moments by 0.3 μB on average, and gave an order to 10 of 11 that really have none. Its competing phases and elements may have used any of our builds. Put on one zero, their energies agreed within 0.13 meV per atom in nine of ten, but about one magnetic run in fifty ended in another state."}, "notes": ["The moments are spins alone, and a site's is that within a sphere whose radius is about 0.4 of its atom's shortest bond.", "A label such as Cl1 counts that element's sites, in the structure's order."], "caution": "Some of these results are doubtful; see the notes after them.", "structure": {"cell": {"a": 10.027, "b": 6.952, "c": 8.737, "beta": 98.14}, "sites": [["K", "2a", 0, 0, 0], ["Ni", "2c", 0, 0, 0.5], ["Fe", "4i", 0.3873, 0, 0.7131], ["Cl", "4i", 0.2361, 0, 0.4947], ["Cl", "4i", 0.3126, 0, 0.94], ["Cl", "8j", 0.0274, 0.2419, 0.7012]], "relaxed_in": "r²SCAN+U+rVV10 (U = 2.4 eV on Ni and 2.5 eV on Fe)", "starting_structure": "a calculated one from the Alexandria database"}, "values": {"magnetic_order": "ferrimagnetic", "kind_of_order_is_decided_in_this_method": false, "net_moment_μB_per_formula_unit": 7.0, "magnetisation_T": 0.27, "site_moments_μB": {"Ni": -1.65, "Fe": 3.69, "Cl1": 0.06, "Cl2": 0.1, "Cl3": 0.04}, "spin_polarisation_at_fermi_level_percent": -100, "whole_band_gap_of_the_insulating_spin_eV": 3.07, "list_of_orders": [{"order": "the ground state's order (spins opposed in all of the Fe–Ni pairs at 4.06 Å, all at 4.18 Å and none of the Fe–Fe pairs at 5.21 Å)", "energy_meV_per_magnetic_atom": -40}, {"order": "spins opposed in all of the Fe–Ni pairs at 4.06 Å, all at 4.18 Å and all of the Fe–Fe pairs at 5.21 Å", "energy_meV_per_magnetic_atom": -38}, {"order": "spins opposed in all of the Fe–Ni pairs at 4.06 Å, half at 4.18 Å and none of the Fe–Fe pairs at 5.21 Å", "energy_meV_per_magnetic_atom": -23}, {"order": "parallel spins", "energy_meV_per_magnetic_atom": 0}]}, "ground_state": {"method": "r²SCAN+U+rVV10", "program": "dft", "energy_above_hull_meV_per_atom": 95}, "notes_on_the_results": {"notes": ["By their coarse meshes of k-points, the list's energies can be several meV off.", "The polarisation is averaged over about 0.1 eV, and is negative since it favours the minority spin.", "The magnetic order is undecided, since the lowest states are too close to rank with confidence. One of them has opposed spins and no net moment, and the values are for another. Spins are opposed in all of the Fe–Ni pairs at 4.06 Å and in all at 4.17 Å.", "This is the lowest state found from 16 collinear starts. The list's distances and energies, per Ni or Fe atom, are from rougher runs with fewer k-points, on the structure relaxed from parallel spins. With the two compared states relaxed and with the full k-points, this state lies 41 meV per Ni or Fe atom below parallel spins. The list leaves out further states, from −22 up.", "The electrons with a U may settle in several states, and this is the lowest that a search found in this cell.", "The ground state's Fermi level lies about 0.2 eV above a gap of about 1.1 eV, with 1 electron between them for every 12 atoms, and about 0.2 eV below a gap of about 1.5 eV, with 1 hole between them for every 12 atoms. It is a half-metal, with its gap in the majority spin.", "The crystal comes out as a metal with its U, which suits insulators: a U favours moments, and an order of charges or orbitals that would open a gap can be missed."]}}